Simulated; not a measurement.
{"formula": "C16H10N4O5", "space_group": "C2/c", "property": "band gap", "method": {"name": "HSE06, without phonons or spin–orbit coupling, but for the values that name the coupling", "program": "dft", "known_error": ""}, "notes": ["HSE06's band edges were sought on its k-mesh, at points where the ground state's bands lie at or near their edges, and where its own levels pointed to a narrower gap. So a place that symmetry doesn't fix is usually taken from those bands, and is only rough.", "Coordinates of k are in the reciprocal axes of the conventional cell."], "values": {"band_gap_eV": 3.41, "gap_type": "indirect", "valence_top_at": "zone-boundary point k = (1, 0, 0)", "conduction_bottom_at": "Γ", "least_direct_gap_eV": 3.55, "least_direct_gap_at": "near k = (0, 0.67, 0)", "band_gap_with_spin_orbit_eV": 3.41}, "structure": {"cell": {"a": 11.259, "b": 10.313, "c": 11.608, "beta": 108.63}, "sites": [["C", "8f", 0.0304, 0.096, 0.3867], ["C", "8f", 0.0673, 0.2756, 0.5349], ["C", "8f", 0.0683, 0.0216, 0.8529], ["C", "8f", 0.1025, 0.1513, 0.4963], ["C", "8f", 0.175, 0.0858, 0.927], ["C", "8f", 0.2093, 0.0875, 0.5724], ["C", "8f", 0.2237, 0.3519, 0.3139], ["C", "8f", 0.2448, 0.0319, 0.0362], ["H", "8f", 0.0547, 0.1437, 0.1681], ["H", "8f", 0.0884, 0.3702, 0.1595], ["H", "8f", 0.1276, 0.4096, 0.6708], ["H", "8f", 0.1716, 0.4197, 0.9076], ["H", "8f", 0.2017, 0.1775, 0.8969], ["O", "4e", 0, 0.9128, 0.25], ["O", "8f", 0.0267, 0.3404, 0.0225], ["O", "8f", 0.1271, 0.4165, 0.2397], ["N", "8f", 0.145, 0.3204, 0.6419], ["N", "8f", 0.2471, 0.2607, 0.7196]], "relaxed_in": "r²SCAN+rVV10", "starting_structure": "a measured one from the Crystallography Open Database"}, "ground_state": {"method": "r²SCAN+rVV10", "program": "dft", "energy_above_hull_meV_per_atom": 244, "band_gap_eV": 2.67, "magnetic_order": "none"}, "notes_on_the_results": {"notes": ["Spin–orbit coupling doesn't change the gap in r²SCAN on this structure, and so is taken not to change HSE06's."]}, "run_times": {"this_property": ["HSE06 single point with band energies (70 atoms, 18 k-points, bands at 4 k-points): 45 s on 32 vCPUs (Intel Xeon).", "r²SCAN single point, 2 runs (70 atoms): 6 s (18 k-points) and 43 s (64 k-points) on 16 vCPUs.", "r²SCAN single point with band energies, 2 runs (70 atoms, 18 k-points): 17 s (bands at 10 k-points) and 35 s (bands at 52 k-points) on 16 vCPUs (Intel Xeon).", "r²SCAN+SOC single point with band energies (70 atoms, 18 k-points, with a search for the band edges over many further k-points): 18 s on 16 vCPUs (AMD EPYC).", "Together these used 56 vCPU-minutes.", "Of these, the runs added for a study of the band edges with spin–orbit coupling (methods run: r²SCAN, r²SCAN+SOC) used 32 vCPU-minutes.", "A calculation may also rest on runs that weren't added for it."]}}